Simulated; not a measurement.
{"formula": "K2PbThS4", "space_group": "P2/m", "property": "effective masses", "method": {"name": "r²SCAN+rVV10 without spin–orbit coupling or phonons, as the bare bands' conductivity masses, averaged over each edge's carriers at 300 K", "program": "The DFT code and BoltzTraP2 26.3.1", "known_error": "We have no test on the bands of thorium, whose masses depend strongly on the functional."}, "notes": ["A carrier's mass is the harmonic mean over directions.", "The distance to the next band is the least at one k-point, among the states within 0.1 eV of the edge.", "In reality an actinide's 5f bands are much changed by spin–orbit coupling and by correlation, which are left out, so the figures for any edge that is made of them are only a rough guide.", "Coordinates of k are in the reciprocal axes of the conventional cell.", "The remaining notes are on the crystal's structure and ground state.", "The gap in r²SCAN+rVV10 is typically 20 to 30% too narrow, by our tests."], "values": {"electron_mass_mₑ": 1.0, "electron_masses_by_direction_mₑ": {"along b": 0.66, "at 2° from [101]": 0.76, "at 4° from [10−1]": 6.6}, "electron_density_of_states_mass_mₑ": 1.3, "effective_density_of_conduction_states_at_300_K_per_cm3": 3.9e+19, "conduction_bottom_at": "Γ", "distance_to_the_next_conduction_band_eV": 0.47, "hole_mass_mₑ": 0.79, "hole_masses_by_direction_mₑ": {"at 9° from the normal to the bc plane": 0.4, "along b": 1.1, "at 9° from c": 2.5}, "hole_density_of_states_mass_mₑ": 0.95, "effective_density_of_valence_states_at_300_K_per_cm3": 2.3e+19, "valence_top_at": "zone-boundary point k = (0.5, 0, 0)", "distance_to_the_next_valence_band_eV": 0.73}, "structure": {"cell": {"a": 7.36, "b": 4.226, "c": 7.616, "beta": 108.26}, "sites": [["K", "1a", 0, 0, 0], ["K", "1e", 0.5, 0.5, 0], ["Pb", "1f", 0, 0.5, 0.5], ["Th", "1g", 0.5, 0, 0.5], ["S", "2m", 0.2592, 0, 0.714], ["S", "2n", 0.2786, 0.5, 0.2896]], "relaxed_in": "r²SCAN+rVV10", "starting_structure": "a calculated one from the Alexandria database"}, "ground_state": {"method": "r²SCAN+rVV10", "program": "dft", "energy_above_hull_meV_per_atom": 4, "magnetic_order": "none"}, "run_times": {"this_property": ["r²SCAN+rVV10 single point with band energies, 5 runs (8 atoms, 48 k-points): from 6 s (bands at 320 k-points) to 18 s (bands at 296 k-points) on 16 vCPUs, summing to 58 s.", "BoltzTraP2, band interpolation and Boltzmann transport (8 atoms, 3 bands, 584 irreducible k-points): 5 s on 4 vCPUs (AMD EPYC).", "Together these used 16 vCPU-minutes."]}}